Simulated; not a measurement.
{"formula": "Sr3Ag3Au2", "space_group": "Cmcm", "property": "Mössbauer parameters", "of": {"nucleus": "197Au"}, "method": {"name": "r²SCAN", "program": "dft", "known_error": "Those of linear gold(I) were 11 to 38% too small, and those of square-planar gold(III) up to 1.9 mm/s off, most of all where the measured one is near zero."}, "notes": ["Spin–orbit coupling is left out, which can move the gradients at and beside Au. In our tests it moved some heavy elements' by next to nothing, and Bi's in Bi₂Se₃ by over half.", "The line was fitted to shifts from −1.47 to +2.45 mm/s, so one outside that range may be further off."], "values": {"sites": {"Au": {"isomer_shift_mm_per_s": null, "quadrupole_splitting_mm_per_s": 1.68, "Vzz_1e21_V_per_m2": 15.8, "asymmetry": 0.14, "Vzz_axis": "at 84° to its shortest bond (to Ag)"}}}, "structure": {"cell": {"a": 4.683, "b": 11.266, "c": 16.242}, "sites": [["Sr", "4c", 0, 0.1289, 0.25], ["Sr", "8f", 0, 0.4028, 0.0994], ["Ag", "4c", 0, 0.8394, 0.25], ["Ag", "8f", 0, 0.111, 0.0386], ["Au", "8f", 0, 0.3013, 0.6077]], "relaxed_in": "r²SCAN", "starting_structure": "a calculated one from the Alexandria database"}, "ground_state": {"method": "r²SCAN", "program": "dft", "energy_above_hull_meV_per_atom": 26, "magnetic_order": "none"}, "notes_on_the_results": {"notes": ["The parameters are for atoms at rest. Velocities are for the γ ray of 77.3 keV. The splitting has the sign of eQVzz, for the ground level's tabulated quadrupole moment Q of +547 mb (Stone, IAEA, INDC(NDS)-0833, 2021).", "At Au the isomer shift comes out as +5.59 mm/s.", "By Löwdin's projections in the DFT code, Au's d orbitals hold 9.74 electrons, and dxy + dx²−y² − (dxz + dyz)/2 − dz² is −0.01, with z along the axis of Vzz. These counts move charge from anions to cations, so they compare only between sites with like neighbours, and to about 0.03 electron. A positive imbalance makes Vzz more positive, but uneven p orbitals, which aren't counted, often outweigh it.", "The isomer shift is against a source in Pt, from the density at the nucleus by a straight line that is fitted to the measured shifts of 12 sites. It misses those by nearly a fifth of their range, so the shift isn't given as a value."]}, "run_times": {"this_property": ["r²SCAN single point with electric field gradients (16 atoms, 480 k-points): 2.0 min on 4 vCPUs (Intel Xeon).", "r²SCAN single point with electric field gradients on a coarser k-mesh as a check (16 atoms, 288 k-points): 2.8 min on 4 vCPUs (Intel Xeon).", "r²SCAN single point (16 atoms, 288 k-points): 29 s on 16 vCPUs (AMD EPYC).", "Together these used 27 vCPU-minutes."]}}